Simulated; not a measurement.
{"step": "Al(N(CH3)2)3* → Al(N(CH3)2)2* + N(CH3)2*", "covered_by": "N(CH3)2*, 7 in the cell, or 3.4 a nm²", "face": "Al₃Sc(111)", "about": "Part of a network of reactions for the thermal atomic layer deposition of Al3Sc on itself. The slab was cut from the crystal at rev-vdW-DF2's lattice (a = 4.094 Å), and is 7.3 Å thick, with its lowest 50% of atoms held and Al and Sc outermost. In rev-vdW-DF2 it had the lowest surface energy of 9 endings of 5 low-index faces that aren't polar, each in its smallest cell, at chemical potentials midway between those of the film's equilibria with its two neighbouring solids. In rev-vdW-DF2's tests of this slab with Cl, CO and an adatom, a finer k-mesh than the energies' moved an energy of adsorption by up to 0.03 eV (2.3%), a wider cell (where the site was the same) by 0.04 eV (2.8%), and more held layers by 0.11 eV (7.6%), where the percentages are of those energies' mean size.", "method": "Plane-wave PAW DFT in our DFT code. rev-vdW-DF2 made the structures and vibrations, from starts that learned potentials proposed, and r²SCAN+rVV10, optB88-vdW and RPBE are single points on those structures. optB88-vdW is close kin to rev-vdW-DF2, so their agreement shows little. RPBE has no dispersion, so it binds large fragments too weakly, to the slab and to each other. A star marks what is adsorbed. Energies are electronic, with no zero-point energy unless they say so. PET-MAD ran with D3 dispersion. The slab is Al84Sc28, with its lowest 56 atoms held, in a cell of 2.03 nm² by 27.5 Å, with a dipole correction. Its k-mesh is 2×2 shifted for structures and 2×2 shifted for energies, which are extrapolated from a Gaussian smearing of 0.2 eV. Each energy had a search for lower electronic states. rev-vdW-DF2's also tested for a magnet, and the other methods have spin only where it found one. In a bond or a structure the slab's atoms are marked (s) and the layer's (l), and z is from the slab's highest atom under the layer alone. Atoms count as bonded within 1.22 times the sum of their covalent radii plus 0.1 Å, and hollows of different stacking aren't told apart. Wavenumbers are with the slab held still, so by the reduced mass the stretch of a bond to one of its atoms is too low, by up to about half where that atom is much the lighter. The layer is held still too, so the stretch of a heavy atom's bond to one of its light atoms can be several times too low. The layer's copies are spectators, and whatever the equation names is added to them. Every structure has that same count, which stay whole on the slab but are arranged anew, and its energy is taken against the layer alone, as its own search arranged it, which needn't be the lowest way. What is added can squeeze the spectators into the rest of a small cell, which can cost more than on a wide face at this coverage. Only a metal atom that is added, bare or in a complex, may bond to spectators, and not if one of its ligands is their like. Any other bond to one counts as another species, and so as another step. Whether such a layer would form, or last at a process's temperature, isn't tested here. Each reactant and product is at its lowest found, in a cell of its own with the whole layer. But Al(N(CH3)2)3* was sought by landing the free molecule, so a lower form may lie behind a barrier. A path may pass through such a form, and the values still count from the given one.", "the_layer_alone_in_rev-vdW-DF2": {"copies_by_their_bonds": {"N to 1 Al and 1 Sc": 7}}, "search": "The learned potential PET-MAD began 18 scans and 40 guesses with the bonds half made, tried tops in 64 further arrangements of the spectators, and refined the lowest. DFT tried 3 of its lowest paths, and a lower one may exist. Moves between sites, of the spectators too, are taken to be faster than the step.", "known_errors": ["Against 15 barriers of small molecules on Ru, Rh, Ir and NiAl, derived from measurements (three are those of functionals that match molecular beams, one of them RPBE), the mean absolute error was 0.41 eV (46% of the mean size) in rev-vdW-DF2, 0.50 (55%) in r²SCAN+rVV10, 0.35 (39%) in optB88-vdW and 0.16 (18%) in RPBE. On average rev-vdW-DF2 put the 7 from the gas 0.56 eV (77%) too low, the 5 splittings on the surface 0.29 eV (31%) too low and the 3 recombinations 0.28 eV (22%) too high. In rev-vdW-DF2, 29 differences between them of over 0.2 eV (0.87 on average) were 58% off, and 86% had the right sign. So rev-vdW-DF2 missed our pass mark (0.2 eV and 25%, with differences under 50% off and 85% right in sign). RPBE met it. Trends between faces are barely tested. No measured case had a halogen, a precursor or a large ligand, or was on Mo or a silicide.", "In all 26 whole reactions that were checked against tabulated enthalpies (of metal halides, carbonyls and RuO₄), all four methods put the way from the gaseous precursor to the film too far uphill, by a mean 1.6 to 1.9 eV a molecule (47% to 57% of the mean size). Their spread doesn't show this error, and how it's shared among the steps is unknown.", "That check is of clean faces. Among spectators only two values were checked, water's binding among O on Ru and CO's barrier to burning among O on Rh (with 0.44 of a layer, against the measured 0.5), and the mean absolute error was 0.18 eV (20% of the mean size) in rev-vdW-DF2, 0.33 (37%) in r²SCAN+rVV10, 0.18 (21%) in optB88-vdW and 0.27 (30%) in RPBE. These are too few for a pass.", "A lower arrangement may exist. A fragment that is no step's reactant has seldom had such a start.", "Of 161 random states and tops on covered faces, a search twice as long from another seed found one lower by over 0.1 eV for 29 (18%), by 1.12 eV at most, and only a higher one for 25. It found one for 1 of the 2 that had none.", "In 14 random cases with no spin in the narrower cells, VASP's r²SCAN+rVV10 gave the saddles' heights over their two ends within 0.008 eV of this program's on average (1.0% of their mean size), and 0.04 eV at worst."], "outcome": "The top is a saddle that was converged on DFT's forces, with a negative curvature along its mode. DFT relaxations from its two sides gave the structures before and after it. Those could stop at 0.05 eV/Å, so either may be a shelf and no true minimum.", "top_above_the_reactants_eV": {"covered": {"rev-vdW-DF2": 0.55, "r²SCAN+rVV10": 0.6, "optB88-vdW": 0.58, "RPBE": 2.4, "range": "1.85 eV, 179% of their mean size (0.05 eV without RPBE)"}, "clean": {"rev-vdW-DF2": 0.49, "r²SCAN+rVV10": 0.51, "optB88-vdW": 0.54, "RPBE": 0.57}}, "top_above_the_free_molecule_eV": {"covered": {"rev-vdW-DF2": -0.02, "r²SCAN+rVV10": -0.02, "optB88-vdW": -0.23, "RPBE": 2.75, "range": "2.98 eV, 395% of their mean size (0.21 eV without RPBE)", "signs": "differ, but only by RPBE's"}, "clean": {"rev-vdW-DF2": -1.54, "r²SCAN+rVV10": -1.62, "optB88-vdW": -1.59, "RPBE": 0.25}}, "rise_of_the_top_from_the_clean_face_eV": {"rev-vdW-DF2": 1.52, "r²SCAN+rVV10": 1.6, "optB88-vdW": 1.36, "RPBE": 2.5, "range": "1.14 eV, 65% of their mean size (0.24 eV without RPBE)", "signs": "agree"}, "rates": {"about": "By transition-state theory, at kT/h over the highest in free energy of the top and the two sides, with no tunnelling, diffusion or count of equivalent paths. Where two fragments meet, a constant is per site, and is to be multiplied by both coverages. The adsorbate's atoms vibrate harmonically on a rigid slab, with imaginary modes and those under 50 cm⁻¹ raised to that, which understates the entropy of what is loosely bound. They leave out the layer's own vibrations and the entropy of its arrangements. The products apart have no energy here, so no rise to them is counted.", "°C": [200, 300, 400], "forward": {"rev-vdW-DF2_zero_point_change_to_the_top_eV": 0.02, "rev-vdW-DF2_prefactor_over_the_top_at_300_°C_per_s": "6.2e+09", "log10_rate_constant_per_s": {"rev-vdW-DF2": [3.8, 4.8, 5.5], "r²SCAN+rVV10": [3.3, 4.4, 5.1], "optB88-vdW": [3.5, 4.6, 5.3], "RPBE": [-15.9, -11.4, -8.3], "range": [19.7, 16.2, 13.8], "range_without_RPBE": [0.5, 0.4, 0.4]}}, "from_the_gas": {"about": "Of an ideal gas that is trapped at every collision, and then either leaves or takes this step, on 15 sites a nm². It assumes a free way to where the path begins, which may be a ready hole in the layer, so the real chance may be orders of magnitude lower.", "collisions_per_site_and_s_at_10_Pa": [6400.0, 5800.0, 5400.0], "log10_chance_per_collision_if_the_way_in_is_free": {"rev-vdW-DF2": [-7.7, -7.6, -7.5], "r²SCAN+rVV10": [-7.8, -7.6, -7.5], "optB88-vdW": [-5.5, -5.7, -5.9], "RPBE": [-37.2, -31.9, -28.2], "range": [31.7, 26.2, 22.3], "range_without_RPBE": [2.3, 1.9, 1.6]}}}, "in_rev-vdW-DF2": {"apart": {"Al(N(CH3)2)3*": "it lies clear of the slab"}, "along_the_path": {"before": {"eV_against_the_top_on_the_structures_mesh": -0.49, "parting_Al1–N24_Å": 1.96, "bonded": "Al to 2 Al and 1 Sc; N to 1 Sc; N to 1 Al"}, "top": {"eV_against_the_top_on_the_structures_mesh": 0.0, "parting_Al1–N24_Å": 2.71, "bonded": "Al to 2 Al and 1 Sc; N to 1 Sc; N to 1 Al and 1 Sc"}, "after": {"eV_against_the_top_on_the_structures_mesh": -0.11, "parting_Al1–N24_Å": 3.52, "bonded": "Al to 2 Al and 1 Sc; N to 1 Sc; N to 1 Al and 1 Sc"}}, "at_the_top": {"bonds_to_the_slab_Å": {"Al1–Al(s)": [2.62, 2.83], "Al1–Sc(s)": [2.96], "N6–Sc(s)": [2.43], "N24–Al(s)": [2.03], "N24–Sc(s)": [2.49]}, "own_bonds_Å": {"Al1–N6": 1.89, "C2–N6": 1.47, "N6–C7": 1.47, "Al1–N15": 1.81, "C11–N15": 1.45, "N15–C16": 1.45, "C20–N24": 1.48, "N24–C25": 1.48}, "bader_charge_e": -1.21, "bader_charges_e": {"Al1": 1.28, "C2": 0.3, "N6": -1.4, "C7": 0.32, "C11": 0.35, "N15": -1.39, "C16": 0.35, "C20": 0.27, "N24": -1.4, "C25": 0.29}, "work_function_eV": {"the_layer_alone": 3.23, "with_it": 3.44}, "wavenumbers_cm-1": "141i 68 77 101 103 128 132 149 156 177 180 196 208 216 229 232 253 263 279 284 302 309 332 356 364 385 421 495 550 622 879 920 972 1018 1031 1052 1070 1078 1081 1088 1104 1113 1124 1126 1156 1185 1213 1250 1378 1380 1388 1401 1406 1406 1412 1415 1421 1422 1426 1427 1438 1440 1447 1450 1452 1466 2823 2835 2846 2864 2866 2872 2874 2900 2944 2947 2952 2953 2956 2973 2980 3013 3020 3026", "to_the_nearest_spectators_Å": ["H5–H(l) 1.96", "H22–H(l) 2.00", "H8–H(l) 2.08"], "structure_Å": "Al1 0.00 0.00 2.03; C2 -1.35 2.26 2.93; H3 -2.19 1.64 2.62; H4 -1.24 2.18 4.04; H5 -1.59 3.31 2.70; N6 -0.12 1.87 2.23; C7 0.98 2.70 2.76; H8 0.79 3.76 2.56; H9 1.93 2.44 2.28; H10 1.10 2.58 3.86; C11 -0.01 -0.23 4.90; H12 0.82 -0.74 5.46; H13 -0.90 -0.28 5.55; H14 0.27 0.82 4.79; N15 -0.24 -0.86 3.61; C16 -0.53 -2.26 3.78; H17 -1.46 -2.43 4.37; H18 0.29 -2.80 4.30; H19 -0.67 -2.75 2.79; C20 2.35 -1.94 2.43; H21 1.50 -2.51 2.02; H22 3.24 -2.60 2.42; H23 2.13 -1.71 3.48; N24 2.59 -0.70 1.66; C25 3.35 0.22 2.53; H26 4.32 -0.22 2.83; H27 3.57 1.17 2.01; H28 2.79 0.44 3.45; Sc(s) -0.35 1.92 -0.19; Al(s) -0.94 -0.96 -0.22; Al(s) 1.86 0.01 -0.10; Sc(s) 3.96 -1.90 -0.04; H(l) -2.47 4.96 3.28; H(l) 4.44 -3.98 3.21; H(l) -0.07 5.63 2.24"}}, "notes": ["Al(N(CH3)2)3* is bound differently on the clean face (Al to 2 Al and 1 Sc; N to 1 Sc; N to 1 Al), so the two faces' values are of unlike states.", "In RPBE the reactant lies above the free molecule at this structure, so barriers and rates from that state mean little there."], "doubts": ["The barrier to getting through the layer from the gas has no estimate here, and may be what limits this step."], "run_times": ["a search for a fragment's layers with the learned potential PET-MAD (301 atoms): 11,003 s on 16 vCPUs (Intel Xeon).", "anneals by molecular dynamics, and relaxations with a learned potential, and not DFT (175 atoms): 106 s on one shared H100.", "relaxations with a learned potential, and not DFT (175 atoms): 2 s on one shared H100.", "rev-vdW-DF2 relaxation of a slab in our DFT code, 5 runs (175 atoms): 156 to 668 s each on 16 vCPUs (AMD EPYC, Intel Xeon).", "rev-vdW-DF2 single point on a slab in our DFT code, with a search for lower electronic states, 4 runs (175 to 203 atoms): 44 to 318 s each on 16 vCPUs (AMD EPYC, Intel Xeon).", "a search for a fragment's poses with the learned potential PET-MAD (140 atoms): 1,860 s on 16 vCPUs (Intel Xeon).", "a search for a step's saddles with the learned potential PET-MAD, 2 runs (140 to 203 atoms): 808 to 3,228 s each on 16 vCPUs (AMD EPYC, Intel Xeon).", "a search for a fragment's poses among spectators with the learned potential PET-MAD (203 atoms): 2,273 s on 16 vCPUs (AMD EPYC).", "rev-vdW-DF2 search for a saddle and its ends in our DFT code, with the learned potential PET-MAD choosing the steps (203 atoms): 2,070 s on 16 vCPUs (Intel Xeon).", "r²SCAN+rVV10 single point on a slab in our DFT code, with a search for lower electronic states, 2 runs (175 to 203 atoms): 118 to 225 s each on 16 vCPUs (AMD EPYC, Intel Xeon).", "optB88-vdW single point on a slab in our DFT code, with a search for lower electronic states, 2 runs (175 to 203 atoms): 70 to 204 s each on 16 vCPUs (Intel Xeon).", "RPBE single point on a slab in our DFT code, with a search for lower electronic states, 2 runs (175 to 203 atoms): 36 to 37 s each on 16 vCPUs (AMD EPYC).", "rev-vdW-DF2 force constants of an adsorbate by finite differences in our DFT code, 5 runs (203 atoms): 863 to 3,618 s each on 16 vCPUs (AMD EPYC, Intel Xeon)."]}